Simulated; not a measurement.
{"formula": "Ta4MoMn", "space_group": "P4/mmm", "property": "optical response and colour of a metal", "method": {"name": "r²SCAN", "program": "dft", "known_error": "In our tests on 21 metals, its reflectance near 633 nm missed the measured one by 4 percentage points in the median, but by 19 to 28 in copper, TiN and AuAl₂, and in an earlier test by 38 in VN."}, "notes": ["The spectrum is that of independent particles, without local fields or spin–orbit coupling. The free electrons' damping isn't calculated, but taken as 0.1 eV. The transitions between bands are smeared by 0.1 eV, and their lifetimes, which would smooth peaks and dips, are left out.", "A reflectance is a flat surface's at normal incidence, and the colour is that of its mirror reflection in daylight. They and ε are means over polarisations. The film is free-standing and has that mean ε, and the sunlight is AM1.5G. The sphere is far smaller than the wavelength, and a value for a range is a mean over photon energy.", "The lowest plasmon is taken as the first energy at which ε₁ rises through zero with an ε₂ under 2, or under 5 if that zero is sharp. The strongest peak of energy loss can lie far higher. Over 8 eV ε₁ often grazes zero, so the plasmon can be many eV wide, and another zero could have counted. Its energy hasn't been tested against measurement."], "values": {"unscreened_plasma_energy_of_free_electrons_eV": 5.82, "least_unscreened_plasma_energy_over_polarisations_eV": 4.03, "polarisation_of_plasmon_and_onset": "across c", "lowest_plasmon_eV": 22.3, "interband_onset_eV": null, "reflectance_percent": {"450 nm": 58, "550 nm": 59, "633 nm": 58, "650 nm": 58}, "permittivity_at_633_nm": {"ε1": 3.6, "ε2": 30}, "interband_ε2": {"0.5 eV": 51, "0.75 eV": 34, "1 eV": 26, "1.25 eV": 32, "1.5 eV": 36, "2 eV": 29, "3 eV": 22, "5 eV": 14}, "colour_CIELAB": {"L*": 81, "a*": 0, "b*": 1, "C*": 1}, "sunlight_absorbed_by_an_opaque_piece_percent": 38, "daylight_through_a_10_nm_film_percent": 15, "width_of_hyperbolic_range_eV": 0.0, "absorption_of_a_small_sphere_in_water_um2_per_um3": {"400 to 700 nm": 9.9, "700 to 1350 nm": 4.3}, "mean_interband_ε2_from_800_to_2500_nm": 35}, "structure": {"cell": {"a": 3.162, "c": 9.78}, "sites": [["Ta", "2g", 0, 0, 0.3483], ["Ta", "2h", 0.5, 0.5, 0.1631], ["Mo", "1a", 0, 0, 0], ["Mn", "1d", 0.5, 0.5, 0.5]], "relaxed_in": "r²SCAN", "starting_structure": "a calculated one from the Alexandria database"}, "ground_state": {"method": "r²SCAN", "program": "dft", "energy_above_hull_meV_per_atom": 23, "magnetic_order": "none"}, "notes_on_the_results": {"notes": ["The free electrons' plasma energy is 5.82 eV (6.5 across c and 4.0 along c). The plasmon is given for light polarised across c, where the crystal conducts best. That polarisation's ε₁ first rises through zero at 1.17 eV, but with an ε₂ of 30 that is too damped to count as a plasmon. The lowest zero that is sharp, or has little loss, is the plasmon at 22.30 eV.", "Up to 8 eV, the mean ε₂ of the transitions between bands has a local peak of 36 at 1.5 eV. For light polarised across c, the ε₂ of the transitions between bands is already over 1 at 0.3 eV, the lowest energy that is looked at, so no onset is given. A clear window, in which it stays under 1 just above the plasmon, is looked for only where the plasmon lies under 5 eV.", "At 633 nm, depending on the polarisation, it reflects 57% across c and 60% along c, a contrast of 3 points.", "The absorption of a small sphere of it in water has no strong, clear peak between 0.5 and 5 eV, but rises to 38 μm² per μm³ by 5 eV. The sphere's plasmon needs ε₁ near −3.5 and a small ε₂.", "From 4.37 eV to 4.56 eV, ε₁ is negative for one polarisation and positive for another, and that is the widest of several such stretches. But to count as hyperbolic it has to be larger in size than ε₂ in both, and no such range is 0.05 eV wide. Within that stretch it comes nearest at 4.48 eV, where ε is −0.45 + 15i across c and 0.15 + 15i along c."]}, "run_times": {"this_property": ["r²SCAN single point with independent-particle optics (6 atoms, 588 k-points, 147-point k-mesh for the optics, 102 bands, k·p interpolation between the k-points): 53 s on 4 vCPUs (AMD EPYC)."]}}